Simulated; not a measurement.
{"formula": "C7H4FO5PZn2", "space_group": "P2_1/c", "property": "Bader charges", "method": {"name": "r²SCAN+rVV10, with Bader's analysis of the density", "program": "our DFT code", "known_error": "In our tests on over 100 crystals, our DFT code's and VASP's mean charges of an element differed by 0.01 e in the median, and by about 0.3 e at most, in perchlorates, where our DFT code's match a calculation with all the electrons."}, "notes": ["Sites are numbered by element in the order of the structure's list, and are given only where an element's atoms differ by 0.05 e or more.", "A Bader charge is not an oxidation state: in a salt it's usually smaller, and in an alloy it also counts how the atoms share the space.", "Our own script averages the atoms' charges, and gives any maximum of the density on a bond between two like atoms of a non-metal or metalloid to those atoms.", "The remaining notes are on the crystal's structure and ground state.", "The gap in r²SCAN+rVV10 is typically 20 to 30% too narrow, by our tests."], "structure": {"cell": {"a": 5.722, "b": 19.271, "c": 8.257, "beta": 100.92}, "sites": [["Zn", "4e", 0.1539, 0.0051, 0.3616], ["Zn", "4e", 0.2447, 0.0281, 0.9607], ["H", "4e", 0.0731, 0.1405, 0.4247], ["H", "4e", 0.1971, 0.2374, 0.9157], ["H", "4e", 0.3736, 0.1949, 0.1639], ["H", "4e", 0.499, 0.6815, 0.8402], ["C", "4e", 0.0168, 0.2473, 0.3622], ["C", "4e", 0.0674, 0.6287, 0.7121], ["C", "4e", 0.0538, 0.6786, 0.1342], ["C", "4e", 0.1437, 0.7024, 0.7114], ["C", "4e", 0.2853, 0.6594, 0.2062], ["C", "4e", 0.3761, 0.7213, 0.7838], ["C", "4e", 0.4457, 0.7098, 0.2815], ["P", "4e", 0.3838, 0.5715, 0.1947], ["O", "4e", 0.1496, 0.1145, 0.8444], ["O", "4e", 0.173, 0.5293, 0.0997], ["O", "4e", 0.2242, 0.5844, 0.7699], ["O", "4e", 0.4069, 0.0721, 0.3929], ["O", "4e", 0.4539, 0.5406, 0.371], ["F", "4e", 0.0275, 0.0411, 0.1222]], "relaxed_in": "r²SCAN+rVV10", "starting_structure": "a measured one from the Crystallography Open Database"}, "values": {"mean_charges_e": {"Zn": 1.44, "H": 0.08, "C": 0.13, "P": 3.69, "O": -1.4, "F": -0.78}, "charges_of_unlike_sites_e": {"C1": -0.02, "C2": 1.69, "C3": -0.02, "C4": -0.02, "C5": -0.7, "C6": -0.02, "C7": -0.02, "O1": -1.26, "O2": -1.51, "O3": -1.26, "O4": -1.5, "O5": -1.49}, "mean_basin_volumes_Å3": {"Zn": 9.7, "H": 6.6, "C": 11.0, "P": 3.4, "O": 15.9, "F": 13.4}}, "ground_state": {"method": "r²SCAN+rVV10", "program": "our DFT code", "energy_above_hull_meV_per_atom": 172, "magnetic_order": "none"}, "run_times": {"this_property": ["Our DFT code, r²SCAN+rVV10 single point with Bader charges (80 atoms, 56 k-points): 79 s on 16 vCPUs (AMD EPYC)."]}}